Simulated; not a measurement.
{"formula": "ZnHf(SO4)3", "space_group": "R3c", "property": "second-order optical susceptibility", "method": {"name": "r²SCAN perturbation theory to third order, for the electrons at low frequency with the ions held", "program": "The DFT code, with our own scripts for the figures over directions", "known_error": "In our tests on 17 crystals with gaps over 1.5 eV in r²SCAN, a main entry was typically 15% from the one measured with infrared light and at worst 3 times it, in NaNO₂, and small entries were far rougher."}, "notes": ["The response has local fields but no excitons, and keeps r²SCAN's own gap, which is about 5.4 eV on its k-mesh, though a mesh can miss the band edges.", "d is half of χ⁽²⁾, in Voigt's notation with x along a and z along c. Symmetry, and Kleinman's at low frequency, gives the entries that aren't listed, and all change sign in the inverted crystal.", "A powder's d is Kurtz and Perry's root mean square over orientations, which ignores phase matching. The largest d is a size, without its sign.", "Miller's ratio is the powder's d over the cube of the mean linear susceptibility.", "r²SCAN can make the gap of an oxide of Zn far too narrow and the electrons' response too large, as in our tests it made ZnO's d₃₃ three times what Zu et al. (arXiv:2304.14532) measured.", "The values leave out spin–orbit coupling.", "The remaining notes are on the crystal's structure and ground state.", "The gap in r²SCAN is typically 20 to 30% too narrow, by our tests."], "caution": "Some of these results are doubtful; see the notes after them.", "structure": {"cell": {"a": 8.683, "c": 22.781}, "sites": [["Zn", "6a", 0, 0, 0.0016], ["Hf", "6a", 0, 0, 0.2086], ["S", "18b", 0.0095, 0.2933, 0.1023], ["O", "18b", 0.0334, 0.2084, 0.7596], ["O", "18b", 0.0443, 0.2155, 0.0513], ["O", "18b", 0.1573, 0.4615, 0.8216], ["O", "18b", 0.1545, 0.47, 0.1139]], "relaxed_in": "r²SCAN", "starting_structure": "a calculated one from the Materials Project"}, "values": {"powder_d_pm_per_V": 0.81, "largest_d_with_pump_and_harmonic_polarised_alike_pm_per_V": 1.15, "light_polarised_for_that_d": "at θ = 69° from z and φ = −30° from x", "d_pm_per_V": {"d33": -0.91, "d22": 0.76, "d31": 0.61}, "refractive_indices_for_light_polarised": {"across c": 1.613, "along c": 1.597}, "miller_ratio_pm_per_V": 0.202}, "ground_state": {"method": "r²SCAN", "program": "dft", "energy_above_hull_meV_per_atom": 0, "magnetic_order": "none"}, "notes_on_the_results": {"notes": ["A vibration at Γ is imaginary, at 57i cm⁻¹, so in r²SCAN the crystal would distort, unless zero-point motion or heat holds it. The values are for the structure as it stands."]}, "run_times": {"this_property": ["r²SCAN DFPT Raman tensors and χ⁽²⁾ with their ground state (34 atoms, 2×2×2 k-mesh, further k-points of its own for the field's response): 2.5 min on 16 vCPUs (Intel Xeon)."]}}